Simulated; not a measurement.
{"material": "amorphous Si₀.₆Al₀.₄O₁.₈ on Ge", "family": "amorphous insulators on silicon, germanium and other cubic channels", "design": {"channel": "Ge", "host": "Si", "guest": "Al", "share": 0.4, "nitrogen": 0}, "what": "one cell of amorphous Si₀.₆Al₀.₄O₁.₈", "formula": "Al16O72Si24", "method": "Quenched from the melt with the learned potential PET-MAD, which also gave the vibrations, and relaxed with its cell in r²SCAN (our DFT code). The gap with vibrations is from one snapshot, so its difference from the gap at rest is noisy. A gap is at Γ. It passes over one filled level for every 20 anions, and up to as many empty ones that are spread over fewer than ten atoms. The optical permittivity is from r²SCAN in VASP.", "check_against_measurements": {"summary": "This method failed its check, against internal photoemission from one group on 12 channels and photoemission from seven groups on silicon. Between channels, a change in the insulator's conduction edge over the channel's valence edge was 0.68 eV off (root mean square), where 0.5 was allowed and predicting no change gives 0.70. A change of insulator was 0.69 eV off for electrons, against 0.64, and 0.87 for holes, against 0.92. Without silica, both were about twice as far off as predicting no change. Against internal photoemission, the conduction edges of insulators other than silica lay 0.5 eV too low on silicon, on average, and 0.5 eV too high on germanium. Barriers for holes were 0.7 eV too high on average, and Al₂O₃'s and HfO₂'s on silicon 0.9 to 2.3 eV too high. Nine of the alloy channels weren't compared, SiGe among them. The channel's gap, which the barrier for electrons subtracts, is unchecked, as are the density, the permittivity and the bonds.", "properties": {}}, "caveats": ["By our own rule, a cell is partly crystallised if its cations' strongest Bragg peak is over half a perfect crystal's. Glassy ones have 0.15 to 0.4 of it, and some lie between.", "The hybrid's gaps of these glasses can miss those of real films by about 2 eV either way. Silica's is 9.9 eV against a measured 8.9 (Afanas'ev and Stesmans, 2000)."], "quench_ps": 13.8, "partly_crystallised": false, "density_g_cm3": 2.305, "optical_permittivity_zz": 2.22, "gap_ev": {"r2scan": 4.303, "hse06": 5.413, "dielectric_dependent_pbe0": 8.225, "dielectric_dependent_pbe0_with_vibrations": 8.105}, "cations": {"Al": {"anions_around": 4.062, "median_bond_angstrom": 1.756}, "Si": {"anions_around": 4.0, "median_bond_angstrom": 1.62}}, "largest_force_left_ev_angstrom": 0.025, "structure_from_learned_potential": {"lattice_angstrom": [[11.758, 0.0, 0.0], [0.0, 11.758, 0.0], [0.0, 0.0, 11.758]], "sites_fractional": [["O", 0.7604, 0.2823, 0.3193], ["Al", 0.2927, 0.5798, 0.9938], ["Al", 0.6971, 0.7495, 0.0167], ["Al", 0.066, 0.4855, 0.0468], ["Si", 0.5558, 0.9227, 0.011], ["O", 0.2011, 0.1623, 0.132], ["O", 0.3192, 0.1589, 0.3468], ["O", 0.5846, 0.0439, 0.9655], ["Si", 0.8278, 0.8047, 0.6665], ["O", 0.2144, 0.5858, 0.3357], ["O", 0.2732, 0.8604, 0.6325], ["Si", 0.1526, 0.3599, 0.6772], ["Al", 0.519, 0.5849, 0.1406], ["O", 0.2047, 0.5291, 0.0977], ["O", 0.3988, 0.0618, 0.1428], ["O", 0.3162, 0.8759, 0.2389], ["O", 0.5315, 0.8441, 0.3027], ["O", 0.4328, 0.6329, 0.9952], ["O", 0.839, 0.4833, 0.3436], ["Al", 0.6639, 0.1619, 0.0077], ["Si", 0.4041, 0.856, 0.3457], ["Si", 0.5914, 0.6853, 0.6752], ["Al", 0.9807, 0.7514, 0.4527], ["Al", 0.6469, 0.8092, 0.2296], ["O", 0.8297, 0.9393, 0.6254], ["O", 0.197, 0.0086, 0.4739], ["Si", 0.932, 0.2313, 0.59], ["O", 0.2162, 0.9343, 0.051], ["O", 0.4039, 0.2984, 0.1427], ["Al", 0.7227, 0.1664, 0.2452], ["O", 0.0551, 0.9269, 0.6255], ["Si", 0.3956, 0.846, 0.6964], ["O", 0.7373, 0.21, 0.8824], ["O", 0.7021, 0.7664, 0.6974], ["O", 0.7944, 0.1194, 0.107], ["O", 0.7507, 0.6243, 0.9544], ["Si", 0.8704, 0.6428, 0.0166], ["O", 0.9533, 0.1101, 0.5217], ["Si", 0.9275, 0.0818, 0.1317], ["O", 0.2199, 0.5715, 0.8735], ["Si", 0.3356, 0.9447, 0.1224], ["O", 0.0706, 0.8988, 0.8817], ["Si", 0.8354, 0.9443, 0.3206], ["Si", 0.5293, 0.3206, 0.0972], ["O", 0.8587, 0.7915, 0.0076], ["O", 0.3614, 0.1322, 0.5681], ["O", 0.8486, 0.1886, 0.6922], ["O", 0.5325, 0.1948, 0.749], ["Si", 0.7886, 0.3737, 0.415], ["Si", 0.1111, 0.2594, 0.1525], ["O", 0.9083, 0.8098, 0.7828], ["O", 0.1292, 0.7081, 0.7262], ["O", 0.4035, 0.9633, 0.4311], ["O", 0.1882, 0.3141, 0.8022], ["O", 0.6148, 0.2157, 0.1491], ["Si", 0.8543, 0.1562, 0.8269], ["O", 0.251, 0.3651, 0.5849], ["O", 0.3973, 0.5223, 0.443], ["O", 0.6744, 0.3942, 0.7279], ["O", 0.3773, 0.7809, 0.8223], ["O", 0.0506, 0.2747, 0.6375], ["O", 0.6809, 0.4017, 0.4943], ["O", 0.8476, 0.0216, 0.8585], ["O", 0.9878, 0.1983, 0.1707], ["O", 0.6253, 0.6882, 0.1405], ["O", 0.8491, 0.6188, 0.152], ["O", 0.3603, 0.7424, 0.4076], ["Al", 0.1653, 0.4885, 0.2456], ["Si", 0.1765, 0.8915, 0.5403], ["Si", 0.3216, 0.0745, 0.4518], ["O", 0.3084, 0.5779, 0.6655], ["O", 0.1025, 0.4889, 0.6995], ["O", 0.9824, 0.5803, 0.9729], ["O", 0.8991, 0.7327, 0.5756], ["O", 0.9289, 0.9854, 0.2285], ["O", 0.5471, 0.6345, 0.7979], ["Al", 0.0561, 0.8257, 0.7497], ["Si", 0.478, 0.7124, 0.8846], ["Si", 0.9384, 0.9807, 0.5539], ["Si", 0.1251, 0.9961, 0.9712], ["O", 0.0188, 0.5006, 0.1964], ["O", 0.0927, 0.3354, 0.0291], ["O", 0.629, 0.5816, 0.5985], ["O", 0.9939, 0.011, 0.0299], ["O", 0.5816, 0.8038, 0.9265], ["O", 0.1646, 0.1067, 0.9084], ["O", 0.8844, 0.3231, 0.5018], ["O", 0.4904, 0.7692, 0.6306], ["O", 0.4304, 0.8786, 0.0433], ["O", 0.1591, 0.3423, 0.2486], ["Al", 0.4446, 0.108, 0.6827], ["Al", 0.359, 0.4668, 0.5744], ["Al", 0.1048, 0.2424, 0.896], ["Si", 0.3478, 0.613, 0.3573], ["O", 0.7761, 0.8251, 0.2958], ["O", 0.5658, 0.4497, 0.1186], ["O", 0.1214, 0.7895, 0.4724], ["O", 0.9607, 0.2183, 0.8828], ["O", 0.6614, 0.887, 0.0964], ["O", 0.9636, 0.6658, 0.3391], ["Al", 0.9136, 0.9024, 0.9142], ["Al", 0.3333, 0.1807, 0.2018], ["O", 0.5657, 0.2879, 0.9646], ["O", 0.4437, 0.9688, 0.726], ["Al", 0.6181, 0.2894, 0.8146], ["Si", 0.1928, 0.5875, 0.7362], ["Si", 0.6161, 0.4414, 0.6115], ["Si", 0.9122, 0.5669, 0.2635], ["O", 0.7445, 0.0457, 0.3308], ["O", 0.4858, 0.408, 0.6194], ["O", 0.9246, 0.9097, 0.4312], ["O", 0.4103, 0.6084, 0.2322]]}, "structure_after_r2scan": {"lattice_angstrom": [[11.891, -0.114, -0.027], [-0.114, 11.715, 0.307], [-0.027, 0.307, 11.684]], "sites_fractional": [["O", 0.7466, 0.291, 0.3168], ["Al", 0.2935, 0.5702, 0.9997], ["Al", 0.6962, 0.7444, 0.027], ["Al", 0.0605, 0.4876, 0.0541], ["Si", 0.5561, 0.916, 0.013], ["O", 0.196, 0.1689, 0.1277], ["O", 0.3302, 0.1564, 0.3308], ["O", 0.5857, 0.04, 0.9662], ["Si", 0.8318, 0.8044, 0.6645], ["O", 0.2158, 0.5705, 0.3442], ["O", 0.2796, 0.8642, 0.6308], ["Si", 0.1482, 0.3698, 0.6811], ["Al", 0.5182, 0.5751, 0.1448], ["O", 0.201, 0.522, 0.1037], ["O", 0.3909, 0.0621, 0.1234], ["O", 0.3085, 0.8741, 0.2341], ["O", 0.5223, 0.8483, 0.2918], ["O", 0.4341, 0.6238, 0.9969], ["O", 0.8343, 0.4907, 0.3462], ["Al", 0.6636, 0.1592, 0.0059], ["Si", 0.3978, 0.8509, 0.3396], ["Si", 0.5932, 0.6888, 0.6733], ["Al", 0.9874, 0.7579, 0.4542], ["Al", 0.6412, 0.8018, 0.2386], ["O", 0.8357, 0.941, 0.6214], ["O", 0.2034, 0.0228, 0.4779], ["Si", 0.9328, 0.2355, 0.5879], ["O", 0.2142, 0.9307, 0.0419], ["O", 0.4045, 0.2982, 0.1234], ["Al", 0.726, 0.1725, 0.2429], ["O", 0.0598, 0.9291, 0.6244], ["Si", 0.401, 0.8472, 0.6938], ["O", 0.7372, 0.2093, 0.8795], ["O", 0.706, 0.7666, 0.6941], ["O", 0.7935, 0.122, 0.1041], ["O", 0.7477, 0.6222, 0.9651], ["Si", 0.8696, 0.6458, 0.0187], ["O", 0.9618, 0.1171, 0.5236], ["Si", 0.9217, 0.072, 0.1284], ["O", 0.2216, 0.5679, 0.8781], ["Si", 0.3326, 0.9411, 0.1128], ["O", 0.0661, 0.9027, 0.8788], ["Si", 0.8293, 0.9409, 0.325], ["Si", 0.5326, 0.3185, 0.0876], ["O", 0.856, 0.7924, 0.005], ["O", 0.3884, 0.1328, 0.5495], ["O", 0.85, 0.1897, 0.6908], ["O", 0.5471, 0.193, 0.7393], ["Si", 0.7791, 0.3772, 0.4136], ["Si", 0.1019, 0.2542, 0.1606], ["O", 0.91, 0.8077, 0.7825], ["O", 0.1373, 0.7149, 0.7323], ["O", 0.3954, 0.9535, 0.4261], ["O", 0.1744, 0.3285, 0.812], ["O", 0.6142, 0.2119, 0.145], ["Si", 0.8518, 0.1567, 0.8271], ["O", 0.2537, 0.3672, 0.5986], ["O", 0.4024, 0.5153, 0.4507], ["O", 0.6848, 0.4009, 0.7247], ["O", 0.3828, 0.777, 0.8211], ["O", 0.0461, 0.2895, 0.6347], ["O", 0.6741, 0.4075, 0.4924], ["O", 0.843, 0.0203, 0.8569], ["O", 0.9858, 0.1795, 0.182], ["O", 0.6237, 0.6796, 0.1536], ["O", 0.8535, 0.6298, 0.1571], ["O", 0.3613, 0.731, 0.4014], ["Al", 0.1602, 0.4799, 0.2536], ["Si", 0.1811, 0.8999, 0.5416], ["Si", 0.3313, 0.0745, 0.4426], ["O", 0.3131, 0.5822, 0.671], ["O", 0.1051, 0.5013, 0.6923], ["O", 0.9792, 0.584, 0.9765], ["O", 0.9044, 0.7357, 0.5768], ["O", 0.9116, 0.9626, 0.2163], ["O", 0.551, 0.6343, 0.7989], ["Al", 0.0567, 0.8252, 0.7522], ["Si", 0.4816, 0.707, 0.885], ["Si", 0.945, 0.9849, 0.5509], ["Si", 0.1204, 0.9971, 0.9676], ["O", 0.0169, 0.5054, 0.205], ["O", 0.0761, 0.3366, 0.0381], ["O", 0.6266, 0.5895, 0.5936], ["O", 0.9926, 0.0097, 0.0282], ["O", 0.5815, 0.7987, 0.9319], ["O", 0.1584, 0.113, 0.906], ["O", 0.8757, 0.322, 0.4967], ["O", 0.4941, 0.7743, 0.6278], ["O", 0.4297, 0.8733, 0.0441], ["O", 0.1433, 0.3335, 0.2593], ["Al", 0.4623, 0.1076, 0.6711], ["Al", 0.3628, 0.4687, 0.5882], ["Al", 0.0959, 0.247, 0.9055], ["Si", 0.3483, 0.601, 0.3589], ["O", 0.7601, 0.8234, 0.3202], ["O", 0.5705, 0.4455, 0.1157], ["O", 0.1263, 0.8012, 0.4712], ["O", 0.9551, 0.217, 0.888], ["O", 0.6615, 0.8795, 0.1002], ["O", 0.9688, 0.6706, 0.345], ["Al", 0.912, 0.902, 0.9094], ["Al", 0.3329, 0.1784, 0.184], ["O", 0.5694, 0.2892, 0.9563], ["O", 0.4513, 0.969, 0.7231], ["Al", 0.6232, 0.2912, 0.8084], ["Si", 0.1975, 0.5926, 0.7391], ["Si", 0.6175, 0.4482, 0.6114], ["Si", 0.9152, 0.5746, 0.2699], ["O", 0.754, 0.0521, 0.3332], ["O", 0.4895, 0.4129, 0.6362], ["O", 0.93, 0.9169, 0.429], ["O", 0.4067, 0.5927, 0.2318]]}, "run_times": ["r²SCAN and HSE06 on the channel's crystal in our DFT code (8 atoms): 44 s on 16 vCPUs (Intel Xeon).", "melt, quench and vibrations of the glass with PET-MAD, 6 runs (112 atoms): 2,626 to 3,510 s each on 4 vCPUs (AMD EPYC).", "r²SCAN relaxation of the glass in our DFT code, 6 runs (112 atoms): 91 to 248 s each on 16 vCPUs (AMD EPYC, Intel Xeon).", "levels of the glass in our DFT code, once with HSE06 and twice with dielectric-dependent PBE0, 6 runs (112 atoms): 170 to 353 s each on 16 vCPUs (AMD EPYC, Intel Xeon).", "melt and quench of the insulator on the channel with PET-MAD, 10 runs (244 atoms): 674 to 1,602 s each on 16 vCPUs (AMD EPYC, Intel Xeon).", "r²SCAN relaxation of the stack in our DFT code, 10 runs (244 atoms): 196 to 440 s each on 16 vCPUs (AMD EPYC, Intel Xeon)."]}